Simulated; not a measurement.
{"kind": "the pinning of a ferroelectric domain wall by a point defect", "material": "AlN", "phase": "wurtzite (P6₃mc), whose non-polar parent has flat hexagonal layers. That phase is assumed, and needn't be the stable one, nor switch in practice", "condition": "on its own relaxed lattice", "wall": "180° wall on (10-10), the zigzag inversion boundary IDB*", "defect": "Mg in place of Al paired with Hf in place of Al, neutral", "site": "at (0.333, 0.667, 0) and (−0.333, 0.333, −0.5) of the non-polar parent's cell", "method": "Plane-wave PAW DFT at 0 K, with no applied field and no zero-point energy, in our DFT code, whose builds are named with the runs below. The main method is r²SCAN+rVV10, on whose forces the structures were relaxed. The periodic cell has 216 sites and two walls, and is 24 Å long. Its vectors are held at the clean cell's, midway through a step. The defect repeats every 9.3 Å along the wall, one to 93 Å², and every energy is for that area. One wall was put at 4 places, 2.7 Å apart. At each, the defect began on its own site, wherever the switching had carried that, and its diffusion wasn't searched. Deep in a domain the defect lies 8.1 Å or more from either wall. Each time DFT relaxed it, the learned potential PET-MAD then relaxed 11 shaken copies, and DFT tried the lowest other forms that it found, and those from the wall's other places, if any. A wall's stated distance leaves out any slide or lean of under a fifth of a step. At its lowest place, the host's moves and any empty site count from a clean cell whose wall lies only about there, which can shift them by 0.1 Å or more. A climbing elastic band joins each place to the next. It began on the clean wall's path, and on another too where PET-MAD found a lower one from other orders of the moving rows. The wall was held flat, so that all the rows of atoms in one plane reverse together, and PET-MAD proposed the band's steps. A wall that moves row by row meets lower barriers. The values in r²SCAN, PBEsol, LDA and HSE06 are single points on the main method's structures, stretched to each one's own lattice, which tend to agree better than separate relaxations would. Our DFT code's energies are on a shifted 2×2×1 k-mesh, at a cutoff of 540 eV (510 in HSE06). Its search for lower electronic states was on for each of those points, which were closed shells, without spin.", "numerical_checks": "For 55 cases in AlN, GaN and ZnO, a cell of 1.5 or 2 times the area, with longer columns, changed 54 bindings by 0.012 eV on average (7% of their mean size, and 0.15 eV at most, though some under 0.04 eV rose by half or more), and one by 0.22 eV, or 46% (GaN's N vacancy with a charge of +3, which took another form in the wider cell). But the barrier through the defect, less the clean wall's, fell in 46 of the 47 that have one, on average by about 100% of its mean size, and in nine enough to change its sign. For three defects in PbTiO₃, at 2.25 times the area, those two changes were 27% and 87%. For six at HfO₂'s Pbca wall, at twice the area, they were 7% and 104%, and for a charged vacancy the second changed sign. At another of HfO₂'s (010) walls three bindings fell by 8 to 38%, most for a charged vacancy that had held the wall partway through a step. So barriers, and such bindings, hold only for the cell that is named. Other walls of fluorites, and the niobates, hadn't been compared so. In 16 cases VASP's bindings on the same structures differed by 4% on average. Three times as many shaken copies changed none of 15 defects in AlN, HfO₂ and PbTiO₃ by over 1 meV, but shakes can miss a lower form altogether. Only fluorites can have had such starts, and the method says if they did. ", "series": ["The 180° wall on (10-10), the zigzag inversion boundary IDB*, in AlN, on its own relaxed lattice, with a defect at (0.333, 0.667, 0) and (−0.333, 0.333, −0.5) of the non-polar parent's cell, in a supercell of 216 sites, changing the defect"], "lab_check": "No measured barrier or binding energy was found, nor any directly measured wall energy, so those are unchecked. The main method met five of six marks on walls' structure and gap, which were set beforehand. At GaN's (10-10) wall one domain's Ga layers lie 7.5 pm along c from the other's N layers, against a measured 8 ± 1 (7% less), and the wall expands by 4.7 pm, against 0 ± 4, which is the miss (1.7% of the planes' spacing; Labat et al., doi:10.1021/acsnano.5b03857). That plane is lower than (11-20), as is seen. The gap there is unchanged within 0.4%, where luminescence suggests a fall of 0.55% (arXiv:1607.04036). That met its mark only barely, so small changes of a gap shouldn't be trusted. In GaN with 31% Sc, the steps between facing columns are 2% larger for the metals, and 15% smaller for N, than those imaged in a film that its authors modelled at that share (arXiv:2312.08645).", "frame": "The wall lies in the xy plane, with the domain A above it and B below, and a step moves it upwards, so that B grows. From the non-polar parent, A's cations are shifted against its anions towards +x, and B's towards −x, and at a 90° wall both towards +z as well. A row is a line of atoms along x.", "meanings": "The binding energy is how far the lowest of the wall's places lies below the defect deep in the domain that it prefers. It's about zero or negative for a defect that repels the wall. The highest climb is the largest rise from any place to a later one as the wall passes, where steps beyond those calculated are taken to have the clean barrier.", "binding_energy_eV": {"r²SCAN+rVV10": 0.047, "r²SCAN": 0.048, "PBEsol": 0.053, "LDA": 0.051, "HSE06": 0.053}, "energy_deep_in_B_less_that_deep_in_A_eV": {"r²SCAN+rVV10": 0.071, "r²SCAN": 0.071, "PBEsol": 0.073, "LDA": 0.072, "HSE06": 0.074}, "clean_wall's_barrier_eV": {"r²SCAN+rVV10": 3.109, "r²SCAN": 3.11, "PBEsol": 2.868, "LDA": 2.976, "HSE06": 3.071}, "highest_climb_to_pass_the_defect_upwards_and_downwards_eV": {"r²SCAN+rVV10": [3.246, 3.156], "r²SCAN": [3.248, 3.158], "PBEsol": [3.015, 2.921], "LDA": [3.121, 3.027], "HSE06": [3.219, 3.123]}, "agreement": "The methods agree on the sign of the defect's binding energy to the wall, and span 11% of the largest value. The methods agree on the sign of the highest climb to pass the defect, in the harder direction, less the clean wall's barrier, and span 7% of the largest value.", "as_the_wall_passes": {"states": ["defect deep in A", "wall 2.7 Å below the pair's middle", "top of band 1", "wall 0.0 Å above the pair's middle", "top of band 2", "wall 2.7 Å above the pair's middle", "top of band 3", "wall 5.4 Å above the pair's middle", "defect deep in B"], "energies_eV": {"r²SCAN+rVV10": [0.0, -0.047, 2.902, 0.018, 2.946, 0.221, 3.2, 0.094, 0.071], "r²SCAN": [0.0, -0.048, 2.903, 0.03, 2.954, 0.221, 3.2, 0.094, 0.071], "PBEsol": [0.0, -0.053, 2.65, 0.01, 2.74, 0.212, 2.962, 0.094, 0.073], "LDA": [0.0, -0.051, 2.755, 0.0, 2.816, 0.213, 3.07, 0.093, 0.072], "HSE06": [0.0, -0.053, 2.841, 0.006, 2.91, 0.223, 3.166, 0.097, 0.074]}}, "in_r²SCAN+rVV10": {"clean_wall_energy_mJ_per_m2": 257, "single_domain": {"lattice_Å": {"a": 3.104, "c": 4.973}, "change_of_polarisation_as_the_wall_passes_by_Berry_phases_µC_per_cm2": 269.7}, "deep_in_A": {"Mg in place of Al": {"distances_to_the_nearest_counter_ions_Å": [2.01, 2.01, 2.04, 2.06, 3.16], "Bader_charge": 1.69}, "Hf in place of Al": {"distances_to_the_nearest_counter_ions_Å": [2.01, 2.03, 2.03, 2.03, 2.89], "Bader_charge": 2.33}, "from_the_first_part_to_the_second_Å": [-2.61, 0.0, -1.83], "furthest_move_of_a_host_atom": "N, by 0.18 Å"}, "deep_in_B": {"Mg in place of Al": {"distances_to_the_nearest_counter_ions_Å": [1.99, 1.99, 2.04, 2.07, 2.94], "Bader_charge": 1.69}, "Hf in place of Al": {"distances_to_the_nearest_counter_ions_Å": [1.98, 2.03, 2.03, 2.06, 2.94], "Bader_charge": 2.32}, "from_the_first_part_to_the_second_Å": [-2.49, 0.0, -1.86], "furthest_move_of_a_host_atom": "N, by 0.17 Å"}, "at_the_lowest_of_the_wall's_places": {"Mg in place of Al": {"distances_to_the_nearest_counter_ions_Å": [2.01, 2.01, 2.04, 2.06, 3.16], "Bader_charge": 1.69}, "Hf in place of Al": {"distances_to_the_nearest_counter_ions_Å": [2.0, 2.01, 2.01, 2.04, 2.91], "Bader_charge": 2.33}, "from_the_first_part_to_the_second_Å": [-2.6, 0.0, -1.85], "furthest_move_of_a_host_atom": "N, by 0.18 Å"}}, "from_the_last_filled_level_to_the_first_empty_one_on_the_k-mesh_deep_in_A_deep_in_B_and_at_the_lowest_place_eV": {"r²SCAN+rVV10": [5.02, 4.84, 5.11], "HSE06": [5.88, 5.73, 5.97], "with_the_walls_and_no_defect": {"r²SCAN+rVV10": 5.5, "HSE06": 6.26}}, "structure_in_r²SCAN+rVV10": {"about": "The atoms within 3.9 Å of the first-named part of the defect at the lowest of the wall's places, in Å from it.", "atoms": ["Mg 0.000 0.000 0.000", "N -0.671 -1.652 0.923", "N -0.671 1.652 0.923", "N 2.037 0.000 -0.054", "N -0.602 0.000 -1.973", "Al 2.456 -1.558 0.862", "Al 2.456 1.558 0.862", "Al -0.050 1.567 2.663", "Al -0.050 -1.567 2.663", "Al 2.497 0.000 -1.843", "Al -0.042 3.104 -0.013", "Al -0.042 -3.104 -0.013", "Al -2.521 1.592 0.929", "Al -2.521 -1.593 0.929", "Al 0.001 1.573 -2.732", "Al 0.001 -1.573 -2.732", "N -3.161 0.000 0.110", "Hf -2.601 0.000 -1.848", "N 1.854 -1.555 2.654", "N 1.854 1.555 2.654", "N -0.632 0.000 3.555", "N 1.858 3.106 -0.046", "N 1.858 -3.106 -0.046", "N -0.625 3.099 -1.839", "N -0.625 -3.099 -1.839", "N 1.921 1.553 -2.735", "N 1.921 -1.554 -2.735"]}, "run_times": ["r²SCAN+rVV10 relaxation of the unit cell in our DFT code, with starts or steps proposed by the learned potential PET-MAD, and its Berry phases (4 atoms): 26 s on 8 vCPUs (AMD EPYC).", "r²SCAN+rVV10 relaxations and elastic bands of a clean wall in our DFT code, with starts or steps proposed by the learned potential PET-MAD (36 atoms): 259 s on 8 vCPUs (AMD EPYC).", "r²SCAN+rVV10 single points in our DFT code, with a search for lower electronic states, 2 runs (36 to 216 atoms): 39 to 346 s each on 8 vCPUs (AMD EPYC).", "r²SCAN+rVV10 relaxations and elastic bands of the clean wall in the defect's cell, in our DFT code, with starts or steps proposed by the learned potential PET-MAD (216 atoms): 1,138 s on 16 vCPUs (AMD EPYC).", "r²SCAN+rVV10 relaxations of the defect with the wall at one place, in our DFT code, with starts or steps proposed by the learned potential PET-MAD, 6 runs (216 atoms): 193 to 266 s each on 16 vCPUs (AMD EPYC, Intel Xeon).", "r²SCAN+rVV10 relaxations in our DFT code, where the defect's forms at the wall's places differed, from each other's: 7 s on 16 vCPUs (AMD EPYC).", "r²SCAN+rVV10 elastic bands of one step of the wall, in our DFT code, with starts or steps proposed by the learned potential PET-MAD, 3 runs (216 atoms): 1,005 to 1,567 s each on 16 vCPUs (AMD EPYC).", "r²SCAN relaxation of the unit cell in our DFT code, with starts or steps proposed by the learned potential PET-MAD, and its Berry phases (4 atoms): 22 s on 8 vCPUs (AMD EPYC).", "r²SCAN single points in our DFT code, with a search for lower electronic states (216 atoms): 166 s on 8 vCPUs (AMD EPYC).", "PBEsol relaxation of the unit cell in our DFT code, with starts or steps proposed by the learned potential PET-MAD, and its Berry phases (4 atoms): 20 s on 8 vCPUs (AMD EPYC).", "PBEsol single points in our DFT code, with a search for lower electronic states (216 atoms): 149 s on 8 vCPUs (AMD EPYC).", "LDA relaxation of the unit cell in our DFT code, with starts or steps proposed by the learned potential PET-MAD, and its Berry phases (4 atoms): 17 s on 8 vCPUs (AMD EPYC).", "LDA single points in our DFT code, with a search for lower electronic states (216 atoms): 111 s on 8 vCPUs (AMD EPYC).", "HSE06 relaxation of the unit cell in our DFT code, with starts or steps proposed by the learned potential PET-MAD (4 atoms): 19 s on 8 vCPUs (AMD EPYC).", "HSE06 single points in our DFT code, with a search for lower electronic states, 2 runs (216 atoms): 57 to 99 s each on one H200.", "r²SCAN+rVV10 single points in our DFT code, with a search for lower electronic states (216 atoms): 1,163 s on 16 vCPUs (AMD EPYC).", "r²SCAN single points in our DFT code, with a search for lower electronic states (216 atoms): 917 s on 16 vCPUs (AMD EPYC).", "PBEsol single points in our DFT code, with a search for lower electronic states (216 atoms): 423 s on 16 vCPUs (Intel Xeon).", "LDA single points in our DFT code, with a search for lower electronic states (216 atoms): 222 s on 16 vCPUs (AMD EPYC)."]}